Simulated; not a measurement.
{"formula": "C10H6CdN10O6", "space_group": "C2/c", "property": "spin–orbit splittings at the band edges", "method": {"name": "r²SCAN with spin–orbit coupling", "program": "dft", "known_error": "In our tests on 11 semiconductors with no atom heavier than tellurium, r²SCAN's split-off energies were typically 5% under the measured ones (in Carrier and Wei, arXiv:cond-mat/0403409), while its gaps are usually too narrow, and its spin splittings have had only one test against measurement (Sakano et al., arXiv:1205.3005)."}, "notes": ["The bands, and so the gap, were made self-consistent with spin–orbit coupling, with no atom moved.", "The crystal has an inversion, which with time reversal keeps every level twofold, so no band's spins are split.", "Coordinates of k are in the reciprocal axes of the conventional cell.", "The remaining notes are on the crystal's structure and ground state.", "The gap in r²SCAN+rVV10 is typically 20 to 30% too narrow, by our tests."], "structure": {"cell": {"a": 17.902, "b": 6.243, "c": 13.828, "beta": 108.41}, "sites": [["Cd", "4e", 0, 0.2433, 0.25], ["C", "8f", 0.0528, 0.4576, 0.5846], ["C", "8f", 0.1138, 0.4141, 0.6814], ["C", "8f", 0.1661, 0.4839, 0.8508], ["C", "8f", 0.1748, 0.271, 0.6876], ["C", "8f", 0.227, 0.3406, 0.8561], ["O", "8f", 0.0043, 0.048, 0.6386], ["O", "8f", 0.098, 0.1852, 0.9747], ["O", "8f", 0.1131, 0.053, 0.3676], ["N", "8f", 0.0057, 0.4095, 0.4149], ["N", "8f", 0.0597, 0.3653, 0.5005], ["N", "8f", 0.0698, 0.0617, 0.9027], ["N", "8f", 0.1091, 0.4809, 0.2637], ["N", "8f", 0.2314, 0.2338, 0.7747], ["H", "8f", 0.1631, 0.4284, 0.4171], ["H", "8f", 0.1765, 0.1853, 0.6201], ["H", "8f", 0.2264, 0.1852, 0.0725]], "relaxed_in": "r²SCAN+rVV10", "starting_structure": "a measured one from the Crystallography Open Database"}, "values": {"r²SCAN_gap_without_the_coupling_eV": 1.63, "r²SCAN_gap_with_the_coupling_eV": 1.63, "valence_top_at": "zone-boundary point k = (1, 0, 0)", "conduction_bottom_at": "zone-boundary point k = (1, 0, 0)", "valence_spin_splitting_meV": 0, "valence_spin_splitting_coefficient_α_eV_Å": 0, "conduction_spin_splitting_meV": 0, "conduction_spin_splitting_coefficient_α_eV_Å": 0}, "ground_state": {"method": "r²SCAN+rVV10", "program": "dft", "energy_above_hull_meV_per_atom": 535, "magnetic_order": "none"}, "notes_on_the_results": {"notes": ["Without the coupling, neither edge is a threefold level that lies clear of the other bands, so no split-off energy is given."]}, "run_times": {"this_property": ["r²SCAN single point, 2 runs (66 atoms): 10 s (16 k-points) and 20 s (60 k-points) on 16 vCPUs (AMD EPYC).", "r²SCAN single point with band energies, 2 runs (66 atoms, 16 k-points): 25 s (bands at 37 k-points) and 33 s (bands at 52 k-points) on 16 vCPUs (AMD EPYC).", "r²SCAN+SOC single point with band energies (66 atoms, 16 k-points, with a search for the band edges over many further k-points): 31 s on 16 vCPUs (AMD EPYC).", "Together these used 32 vCPU-minutes."]}}